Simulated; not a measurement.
{"formula": "BaAl2O(BO3)2", "space_group": "R32", "property": "Seebeck coefficient against doping and temperature", "of": {"carriers": "holes"}, "method": {"name": "Boltzmann equation at a constant relaxation time, on HSE06's bands with spin–orbit coupling", "program": "The DFT code and BoltzTraP2 26.3.1", "known_error": "In our only tests with gaps over 1 eV in r²SCAN, on three oxides and TiCoSb, whose gaps reach 2.2 eV, it fell short of all 14 measured coefficients, typically by a third. Our tests had bands that were fitted to HSE06's levels at fewer k-points. Our checks add no k-points between the lines that a note describes, so a value can occasionally be off by several times what they show, above all where many bands cross near an edge, as in a supercell."}, "notes": ["Each mass is that of one parabolic band with as many holes and the same conductivity or Seebeck coefficient.", "The values without an axis are for grains of all orientations side by side.", "While one sign of carrier conducts, the coefficient depends on how the relaxation time changes with energy, and not on its length. The second set of values has scattering in proportion to the density of states, which in doped crystals missed measurements by more, nearly always falling short, and sometimes had the wrong sign.", "Doping only moves the Fermi level in the static crystal's bands, which is crude at 10²¹ per cm³. Phonon drag and polarons are left out, and whether the crystal can be so doped or so heated isn't calculated.", "The remaining notes are on the crystal's structure and ground state.", "The gap in r²SCAN is typically 20 to 30% too narrow, by our tests."], "caution": "Some of these results are doubtful; see the notes after them.", "values": {"net_doping_per_cm3": [1e+18, 1e+19, 1e+20, 1e+21], "seebeck_coefficient_microvolt_per_K": {"300 K": [798, 600, 401, 200], "600 K": [836, 637, 438, 238], "900 K": [863, 664, 466, 267]}, "seebeck_coefficient_with_scattering_by_density_of_states_microvolt_per_K": {"300 K": [796, 598, 400, 200], "600 K": [845, 646, 448, 249], "900 K": [885, 687, 488, 291]}, "seebeck_coefficient_by_axis_microvolt_per_K": {"a": {"300 K": [805, 607, 408, 210], "600 K": [865, 666, 468, 270], "900 K": [900, 702, 504, 306]}, "c": {"300 K": [794, 596, 397, 194], "600 K": [814, 616, 417, 214], "900 K": [826, 628, 429, 227]}}, "conductivity_over_relaxation_time_1e18_per_ohm_m_s": {"300 K": [0.0042, 0.042, 0.42, 4.0], "600 K": [0.003, 0.03, 0.3, 2.9], "900 K": [0.0024, 0.024, 0.24, 2.3]}, "conductivity_over_relaxation_time_by_axis_1e18_per_ohm_m_s": {"a": {"300 K": [0.0023, 0.023, 0.23, 2.2], "600 K": [0.0019, 0.019, 0.19, 1.9], "900 K": [0.0018, 0.018, 0.18, 1.8]}, "c": {"300 K": [0.008, 0.08, 0.8, 7.7], "600 K": [0.0053, 0.053, 0.53, 5.0], "900 K": [0.0037, 0.037, 0.36, 3.4]}}, "fermi_level_below_the_valence_band_top_eV": {"300 K": [-0.19, -0.13, -0.07, -0.01], "600 K": [-0.42, -0.3, -0.18, -0.06], "900 K": [-0.67, -0.49, -0.31, -0.12]}, "conductivity_mass_in_electron_masses": {"300 K": [6.7, 6.7, 6.7, 7.0], "600 K": [9.2, 9.3, 9.3, 9.7], "900 K": [12, 12, 12, 12]}, "seebeck_mass_in_electron_masses": {"300 K": [11, 11, 10, 9.6], "600 K": [7.1, 7.1, 7.0, 6.6], "900 K": [5.8, 5.8, 5.8, 5.6]}, "highest_power_factor_over_relaxation_time_1e10_W_per_m_K2_s": {"300 K": 16, "600 K": 16, "900 K": 16}, "doping_at_that_power_factor_per_cm3": {"300 K": 1e+21, "600 K": 1e+21, "900 K": 1e+21}, "seebeck_coefficient_at_that_power_factor_microvolt_per_K": {"300 K": 200, "600 K": 238, "900 K": 267}, "gap_of_these_bands_eV": 6.38}, "structure": {"cell": {"a": 5.022, "c": 24.519}, "sites": [["Ba", "3a", 0, 0, 0], ["Al", "6c", 0, 0, 0.4315], ["B", "6c", 0, 0, 0.2632], ["O", "3b", 0, 0, 0.5], ["O", "18f", 0.0269, 0.5748, 0.9328]], "relaxed_in": "r²SCAN", "starting_structure": "a calculated one from the Materials Project"}, "ground_state": {"method": "r²SCAN", "program": "dft", "energy_above_hull_meV_per_atom": 18, "magnetic_order": "none"}, "notes_on_the_results": {"notes": ["The holes are so heavy that they may hop rather than move in bands, which the calculation assumes.", "HSE06's levels were calculated at every k-point. A rough fit to them, from r²SCAN's bands, served only to choose the first of those k-points.", "The bands have a gap of 6.38 eV, against a gap of 5.27 eV in r²SCAN with spin–orbit coupling.", "Within 0.3 eV of their top, the valence bands have maxima at the zone-boundary point k = (0.5, 0, 0.5) (one valley), at Γ (one valley, 0.11 eV lower), at a point near k = (0.26, 0.37, 1) (2 valleys, with one spin, 0.21 eV lower) and at a point near k = (0.26, 0.37, 1) (6 valleys, with one spin, 0.21 eV lower). Here k is in the reciprocal axes of the conventional cell. Valleys with a barrier of under 15 meV between them count as one. Where the coupling parts the spins, a valley that is named for a point may lie beside it. Where two bands cross, the interpolation can make the crossing look like a valley.", "The sums count the calculated bands' states within 1.2 eV of the band edges, with BoltzTraP2's limit on the Fermi function's argument (fd._FD_XMAX) set to 60. For the second set, our script finds the mean squared velocity at each energy in bins of 0.005 meV, on up to eight randomly shifted k-meshes.", "BoltzTraP2 interpolated the bands from 287 k-points that symmetry leaves distinct, and misses further points near the edges by about 1 meV. The crystal's lattice planes lie up to 8.2 Å apart, so each k-point near a band edge was put on a line of 16 across the zone, at right angles to those planes. As a check, the sums were repeated with lines of half as many, and with a Fourier series that is smoother from one line to the next, each time with other random shifts. That changes the given tables of Seebeck coefficients and conductivities by 1% or less, with a coefficient's size taken as at least 86 μV/K and at most 500.", "The highest power factor is sought among the dopings of 10¹⁷ to 10²¹ per cm³ that give the coefficient the carriers' own sign, and leave the Fermi level within 0.5 eV of the gap. At 300, 600 and 900 K it is still rising at one of those limits."]}, "run_times": {"this_property": ["r²SCAN+SOC single point with band energies, 5 runs (12 atoms, 64 k-points): from 8 s (bands at 8 k-points) to 23 s (bands at 52 k-points) on 16 vCPUs (AMD EPYC), summing to 73 s.", "Gaussian-process model of a hybrid's correction to the bands, 3 runs: 1 to 2 s each on 4 vCPUs (Intel Xeon), summing to 5 s.", "HSE06+SOC single point with band energies, 5 runs (12 atoms, 32 k-points, light settings): from 74 s (bands at 8 k-points) to 27 min (bands at 201 k-points) on 16 vCPUs, summing to 45 min.", "BoltzTraP2, band interpolation and Boltzmann transport, 3 runs (12 atoms, 16 bands): from 50 s to 54 s (both of those: 287 irreducible k-points) on 4 vCPUs (AMD EPYC), summing to 2.6 min.", "BoltzTraP2, band interpolation and search for valleys (12 atoms, 16 bands, 81 irreducible k-points): 4 s on 4 vCPUs (AMD EPYC).", "Together these used 13 vCPU-hours."]}}